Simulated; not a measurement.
{"formula": "La2ZnGe2", "space_group": "C2/m", "property": "magnetic ground state among collinear orders", "method": {"name": "r²SCAN", "program": "dft", "known_error": "On metals with no moment on V to Ni or in an f shell in our tests, it told rightly whether a magnet has a net moment or is an antiferromagnet in 4 of 7, gave moments to 7 of 18 that have no magnetic order, and made weak magnets' moments several times too large. Its competing phases and elements may have used any of our builds. Put on one zero, their energies agreed within 0.13 meV per atom in nine of ten, but about one magnetic run in fifty ended in another state."}, "notes": ["The moments are spins alone, and a site's is that within a sphere whose radius is about 0.4 of its atom's shortest bond.", "A label such as La1 counts that element's sites, in the structure's order."], "caution": "Some of these results are doubtful; see the notes after them.", "structure": {"cell": {"a": 11.382, "b": 4.298, "c": 10.927, "beta": 111.41}, "sites": [["La", "4i", 0.0888, 0, 0.4123], ["La", "4i", 0.3033, 0, 0.8538], ["Zn", "4i", 0.4255, 0, 0.1842], ["Ge", "4i", 0.0445, 0, 0.9117], ["Ge", "4i", 0.3419, 0, 0.3607]], "relaxed_in": "r²SCAN", "starting_structure": "a calculated one from the Alexandria database"}, "values": {"magnetic_order": "ferromagnetic", "kind_of_order_is_decided_in_this_method": false, "net_moment_μB_per_formula_unit": 0.49, "magnetisation_T": 0.046, "site_moments_μB": {"La1": 0.09, "La2": 0.06}, "spin_polarisation_at_fermi_level_percent": -23, "list_of_orders": [{"order": "parallel spins", "energy_meV_per_magnetic_atom": 0}, {"order": "no moments", "energy_meV_per_magnetic_atom": 5.7}]}, "ground_state": {"method": "r²SCAN", "program": "dft", "energy_above_hull_meV_per_atom": 31}, "notes_on_the_results": {"notes": ["By their coarse meshes of k-points, the list's energies can be several meV off.", "The polarisation is averaged over about 0.1 eV, and is negative since it favours the minority spin.", "The magnetic order is undecided, since a rougher run with opposed spins, which are slight within the atomic spheres, ended near or below parallel spins and wasn't followed up. The values are for the lowest of the other states. DFT often gives a metal weak moments that the real one lacks, so this one's may not be real.", "No state is clearly lower than this one, of those found from seven collinear starts. The list's distances and energies, per La, are from rougher runs with fewer k-points, on the structure relaxed from parallel spins. With the two compared states relaxed and with the full k-points, the best other state lies 4.8 meV per La higher. One rougher run, whose opposed spins are slight within the atomic spheres, ended 0.5 meV per La below parallel spins, and isn't counted among the other states. So parallel spins may lead by less or not at all."]}}